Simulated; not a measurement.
{"formula": "Y2Rh2Al3", "space_group": "C2/m", "property": "relaxed structure and formation energy", "method": {"name": "r²SCAN", "program": "dft", "known_error": "On alloys and other crystals with few anions or none in our tests, it missed measured formation enthalpies by 0.05 eV per atom and volumes by 1.5% on average. Its competing phases and elements may have used any of our builds. Put on one zero, their energies agreed within 0.13 meV per atom in nine of ten, but about one magnetic run in fifty ended in another state."}, "notes": ["A learned potential took the relaxation's first steps, and DFT finished it. No distortion of lower symmetry was looked for, except any that an order of spins or orbitals brings, so the crystal may be unstable against one.", "The hull is built from a list of measured and predicted phases of these elements, in the same method. Most of those were relaxed by a learned potential and then loosely by DFT, which in a few left the potential's cell as it was.", "In our tests the cohesive energies of 22 transition metals missed by 0.4 eV per atom on average, and a compound carries its elements' errors in proportion.", "The states at the Fermi level are averaged over about 0.1 eV.", "A label such as Al1 counts that element's sites, in the structure's order.", "The formation energy is relative to hcp Y (ferromagnetic in r²SCAN, unlike the real metal; the moments lower that metal by about 40 meV per Y atom), fcc Rh and fcc Al.", "Our list of phases has no other structure of this formula, so none was compared."], "values": {"formation_energy_eV_per_atom": -0.9, "energy_above_hull_meV_per_atom": 21, "cohesive_energy_eV_per_atom": 5.17, "band_gap_eV": 0.0, "states_at_fermi_level_per_eV_per_atom": 0.46, "unenhanced_sommerfeld_coefficient_mJ_per_K2_per_mol_of_atoms": 1.09, "density_g_per_cm3": 5.79, "volume_Å3_per_atom": 19.03, "magnetic_order": "none", "dimensions_of_bonding": 3, "is_polar": false, "nearest_neighbours_Å": {"Rh–Al": 2.55, "Y–Rh": 2.86}, "neighbours": {"Y": "4 Rh (1 at 2.86, 2 at 3.03 and 1 at 3.11 Å), 8 Al at 3.12 to 3.34 Å and 3 Y (2 at 3.65 and 1 at 3.69 Å)", "Rh": "5 Al (2 at 2.55, 1 at 2.56 and 2 at 2.61 Å), 4 Y (1 at 2.86, 2 at 3.03 and 1 at 3.11 Å) and 1 Rh at 3.01 Å", "Al1": "4 Rh at 2.55 Å, 2 Al at 2.81 Å and 6 Y (2 at 3.28 and 4 at 3.30 Å) [distorted icosahedron]", "Al2": "3 Rh (1 at 2.56 and 2 at 2.61 Å), 3 Al (1 at 2.81 and 2 at 2.85 Å) and 5 Y (3 at 3.12 and 2 at 3.34 Å)"}, "lowest_mixture_of_other_formulas": [{"formula": "YRhAl", "space_group": "Pnma", "share_of_atoms": 0.643, "formation_energy_eV_per_atom": -0.956, "structure_is_by_analogy": true}, {"formula": "Y2Rh3Al9", "space_group": "Cmcm", "share_of_atoms": 0.25, "formation_energy_eV_per_atom": -0.894, "structure_is_from": "the Materials Project"}, {"formula": "Y2RhAl3", "space_group": "P6_3/mmc", "share_of_atoms": 0.107, "formation_energy_eV_per_atom": -0.781, "structure_is_from": "Alexandria"}], "energy_above_that_mixture_meV_per_atom": 21}, "structure": {"cell": {"a": 10.157, "b": 4.115, "c": 7.049, "beta": 115.26}, "sites": [["Y", "4i", 0.3571, 0, 0.2277], ["Rh", "4i", 0.3675, 0, 0.7934], ["Al", "2a", 0, 0, 0], ["Al", "4i", 0.1426, 0, 0.4399]], "relaxed_in": "r²SCAN", "before_relaxation": {"source": "a calculated one from the Alexandria database", "space_group": "C2/m", "cell": {"a": 10.112, "b": 4.155, "c": 7.041, "beta": 114.67}, "sites": [["Y", "4i", 0.3561, 0, 0.2264], ["Rh", "4i", 0.3662, 0, 0.7926], ["Al", "2a", 0, 0, 0], ["Al", "4i", 0.1388, 0, 0.4405]]}}, "notes_on_the_results": {"notes": ["The relaxed crystal is itself among the listed phases, one from Alexandria.", "No lower state came from starting with parallel or opposed spins."]}, "run_times": {"relaxation_and_ground_state": ["The learned potential PET-MAD, first guess at the structure, which DFT may not use (7 atoms): 10 s on 4 vCPUs (Intel Xeon).", "r²SCAN single point, 8 runs (7 atoms): from 8 s (240 k-points, light settings) to 19 s (240 k-points, spin-polarised, light settings) on 4 vCPUs (AMD EPYC), summing to 95 s.", "r²SCAN single point, 5 runs: from 9 s (7 atoms, 720 k-points) to 14 s (14 atoms, 120 k-points, spin-polarised, light settings) on 16 vCPUs (AMD EPYC), summing to 57 s.", "r²SCAN relaxation (7 atoms, 288 k-points, 7 steps): 12 s on 16 vCPUs (AMD EPYC).", "r²SCAN single point with band energies (7 atoms, 384 k-points, bands at 418 k-points): 10 s on 16 vCPUs (AMD EPYC).", "Together these used 28 vCPU-minutes."]}}